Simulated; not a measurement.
{"formula": "InAlI4", "space_group": "P2_1/m", "property": "band gap under pressure", "method": {"name": "r²SCAN+rVV10, from cells of slightly less and more volume with the shape and atoms relaxed, at 0 K", "program": "dft", "known_error": "In our tests of r²SCAN on nine mostly stiff crystals without moments, the gap's dE/d ln V was on average 1.0 eV from the measured one and its dE/dP 7 meV per GPa, though a soft crystal's error per GPa can be many times that."}, "notes": ["The slopes leave out spin–orbit coupling, which can change them.", "The remaining notes are on the crystal's structure and ground state.", "The gap of a halide in r²SCAN+rVV10 is typically 25 to 35% too narrow, by our tests.", "With spin–orbit coupling a gap in r²SCAN+rVV10 is usually too narrow, so it needn't be nearer the real one than the gap without."], "caution": "The crystal's structure or ground state is in some doubt; see the notes after the results.", "structure": {"cell": {"a": 7.081, "b": 11.661, "c": 12.005, "beta": 96.15}, "sites": [["In", "4f", 0.0924, 0.0186, 0.2985], ["Al", "2e", 0.0675, 0.25, 0.0272], ["Al", "2e", 0.2777, 0.25, 0.5572], ["I", "2e", 0.3993, 0.25, 0.3631], ["I", "2e", 0.8271, 0.25, 0.1719], ["I", "2e", 0.8826, 0.25, 0.8333], ["I", "2e", 0.9169, 0.25, 0.5117], ["I", "4f", 0.2741, 0.0718, 0.0525], ["I", "4f", 0.3873, 0.0693, 0.6633]], "relaxed_in": "r²SCAN+rVV10", "starting_structure": "a calculated one from the Materials Project"}, "values": {"gap_slope_with_pressure_meV_per_GPa": -245, "gap_slope_with_log_volume_eV": 2.67, "least_direct_gap_slope_with_log_volume_eV": 2.67, "hydrostatic_bulk_modulus_GPa": 10.9}, "ground_state": {"method": "r²SCAN+rVV10", "program": "dft", "energy_above_hull_meV_per_atom": 0, "band_gap_eV": 3.01, "band_gap_with_spin_orbit_eV": 2.9, "magnetic_order": "none"}, "notes_on_the_results": {"notes": ["With 2% less and more volume (steps of 0.02 in ln V), and the shape and atoms relaxed, the pressure changes by +0.23 and −0.20 GPa, which is a bulk modulus of 10.9 GPa. Each 1% of volume changes a by 0.34%, b by 0.25% and c by 0.41%, and the angles too.", "The r²SCAN+rVV10 gap changes by −54 meV when squeezed and by +53 meV when stretched, so dE/d ln V is 2.67 eV and dE/dP is −244.9 meV per GPa.", "The gap stays direct, so the least direct gap has nearly the same slope.", "The remaining notes are on the crystal's structure and ground state.", "The ground state's band edges weren't searched for again with spin–orbit coupling, so its gap with that may be too wide."]}, "run_times": {"this_property": ["r²SCAN+rVV10 relaxation in a fixed cell, 7 runs (24 atoms, 54 k-points): from 38 s (1 step) to 2.8 min (6 steps) on 16 vCPUs (Intel Xeon), summing to 12 min.", "r²SCAN+rVV10 single point with band energies, 3 runs (24 atoms, 12 k-points, bands at 24 k-points): 29 to 37 s each on 16 vCPUs (Intel Xeon), summing to 1.7 min.", "Together these used 3.7 vCPU-hours."]}}